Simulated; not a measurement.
{"formula": "BaTiTeO6", "space_group": "P312", "property": "large polarons", "method": {"name": "r²SCAN, by Fröhlich's model and Feynman's solution of it, from the band masses, the Born charges and the vibrations at Γ", "program": "dft", "known_error": "In our tests on six simple semiconductors and halides, the electrons' coupling lay within 20% of the value that follows from measurements in five (listed by Devreese, arXiv:cond-mat/0004497) and was half of it in CuCl (whose measured phonon we took from memory), and holes, edges of d or f bands and compounds of Pb, Bi or Po weren't tested."}, "notes": ["Spin–orbit coupling is left out. Where an edge is made of the levels of Te, other than s levels, it can change that carrier's mass severalfold, and the other values change with the mass.", "Masses are in electron masses, at the polar phonons' energy from each band edge, and α is the Fröhlich coupling. The model leaves out short-range forces, which can trap a carrier whatever its α.", "Here k is in the reciprocal vectors of the cell that is given.", "The remaining notes are on the crystal's structure and ground state.", "The gap in r²SCAN is typically 20 to 30% too narrow, by our tests."], "structure": {"cell": {"a": 5.233, "c": 5.748}, "sites": [["Ba", "1a", 0, 0, 0], ["Ti", "1d", "1/3", "2/3", 0.5], ["Te", "1f", "2/3", "1/3", 0.5], ["O", "6l", 0.3937, 0.0057, 0.6904]], "relaxed_in": "r²SCAN", "starting_structure": "a calculated one, made by putting other elements into a structure from the Materials Project or the Crystallography Open Database and relaxing it with the learned potential PET-OMat"}, "values": {"electron_frohlich_coupling": 3.22, "electron_polaron_binding_meV": 187, "electron_polaron_mass_m_e": 1.9, "hole_frohlich_coupling": null, "hole_polaron_binding_meV": null, "hole_polaron_mass_m_e": null, "mean_longitudinal_polar_phonon_meV": 58}, "ground_state": {"method": "r²SCAN", "program": "dft", "energy_above_hull_meV_per_atom": 0, "magnetic_order": "none"}, "notes_on_the_results": {"notes": ["ε∞ is 3.70 and ε₀ is 12.8, and 1/ε∞ − 1/ε₀, as a mean over directions, is 0.193. The longitudinal polar modes that screen most lie between 16 and 90 meV. One mean stands for them only roughly.", "Electrons, at Γ: the conductivity mass is 0.88, and α uses ⟨√m⟩² = 0.99. Summed over the polar modes, α is 3.22, and with a mean phonon of 55 meV the length √(ħ/2mω) is 8.3 Å. The polaron is bound by 187 meV, and its mass is 1.9. By direction and band, the masses run from about 0.65 to 3.2 or more, so one mass stands for them only roughly.", "Holes, at Γ: the conductivity mass is 2.1, and α uses ⟨√m⟩² = 2.3. Summed over the polar modes, α is 4.62, and with a mean phonon of 59 meV the length √(ħ/2mω) is 5.3 Å. The polaron is bound by 291 meV, and its mass is 9.9. With the band's anisotropy, the coupling is taken to add to the polaron's mass as α = 5.33 would in a round band. So heavy a carrier, with so short a length, may really be a small polaron, which this model doesn't describe. None of these numbers for the holes counts as a value, since in r²SCAN another valley at a point near k = (0.33, 0.33, 0.23), or a flat stretch of the band, lies within 0.05 eV of their edge, and the model leaves that out."]}, "run_times": {"this_property": ["r²SCAN DFPT Γ-point phonons, permittivity and Born charges with their ground state (9 atoms, 5×5×5 k-mesh, further k-points of its own for the field's response): 22 s on 16 vCPUs (AMD EPYC).", "r²SCAN single point with band energies, 4 runs (9 atoms, 81 k-points): from 9 s (bands at 56 k-points) to 13 s (bands at 21 k-points) on 4 vCPUs, summing to 40 s.", "Together these used 8.5 vCPU-minutes."]}}